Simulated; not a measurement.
{"formula": "NaPb2GaBr6", "space_group": "R3", "property": "Bader charges", "method": {"name": "r²SCAN+rVV10, with Bader's analysis of the density", "program": "our DFT code", "known_error": "In our tests on over 100 crystals, our DFT code's and VASP's mean charges of an element differed by 0.01 e in the median, and by about 0.3 e at most, in perchlorates, where our DFT code's match a calculation with all the electrons."}, "notes": ["A Bader charge is not an oxidation state: in a salt it's usually smaller, and in an alloy it also counts how the atoms share the space.", "Our own script averages the atoms' charges, and gives any maximum of the density on a bond between two like atoms of a non-metal or metalloid to those atoms.", "The values leave out spin–orbit coupling.", "The remaining notes are on the crystal's structure and ground state.", "Without spin–orbit coupling, the gap in r²SCAN+rVV10 of a halide of Tl or Pb is typically about 10% too narrow.", "With spin–orbit coupling a gap in r²SCAN+rVV10 is usually too narrow, so it needn't be nearer the real one than the gap without."], "values": {"mean_charges_e": {"Na": 0.87, "Pb": 1.22, "Ga": 0.68, "Br": -0.66}, "mean_basin_volumes_Å3": {"Na": 9.7, "Pb": 25.6, "Ga": 24.2, "Br": 41.2}}, "structure": {"cell": {"a": 7.566, "c": 20.517}, "sites": [["Na", "3a", 0, 0, 0], ["Pb", "3a", 0, 0, 0.1941], ["Pb", "3a", 0, 0, 0.6896], ["Ga", "3a", 0, 0, 0.4954], ["Br", "9b", 0.0097, 0.3199, 0.5977], ["Br", "9b", 0.037, 0.6747, 0.762]], "relaxed_in": "r²SCAN+rVV10", "starting_structure": "a calculated one from the Alexandria database"}, "ground_state": {"method": "r²SCAN+rVV10", "program": "our DFT code", "energy_above_hull_meV_per_atom": 82, "magnetic_order": "none"}, "run_times": {"this_property": ["Our DFT code, r²SCAN+rVV10 single point with Bader charges (10 atoms, 5×5×5 k-mesh): 67 s on 4 vCPUs (Intel Xeon)."]}}